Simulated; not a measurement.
{"series": "Core levels after a step on several surfaces: RuCp₂ binds at X–H and loses Cp as CpH", "what_changes": "the surface", "about": "These values are gathered from the members' own records, and the series may have further members that aren't given here. A pair of members is compared in the methods that have both. The methods disagree on it if two put it in opposite orders, each by more than any stated margin, and it's otherwise too close to tell if one is within that margin. Signs are counted likewise. A percentage is null where the mean size is within the margin. Agreement between methods doesn't show that they're right.", "quantities": [{"quantity": "Ru 3d5/2 binding energy from the clean face's vacuum level, in eV", "methods_and_checks": ["Plane-wave PAW DFT in VASP 6.6.1, as the difference of total energies with and without a core hole, corrected on a surface for the hole's periodic images. Each functional takes the same structure, which r²SCAN+rVV10 in our DFT code relaxed, mostly from a learned potential's proposal. Each element's binding energies are tied to one measured line, so the functionals' agreement on their size shows little, and it's their changes between members that test them. The runs have a frozen core, and on our test molecules r²SCAN's 2p shifts of Al, Si, P and S were on average 6 to 7% larger than all-electron PySCF's, by up to 0.6 eV, and some metals' were off by as large a share or more. A small shift whose initial- and final-state parts nearly cancel can be off by a larger one. A member with unlike atoms of an element gives the sort that its note names. Unless the quantity names an element, that atom can be of another element from one member to the next, as the one that binds comes first. Outside metals each face has its own zero, its vacuum level, so a change of binding energy between faces includes that of their potentials, and spectra wouldn't show it as it stands. Members can differ in their site and coverage, and their own records have the known errors."], "members": [{"member": "Si(100)-(2×1), with one H on each dimer atom", "note": "3d5/2 of Ru in C5H5Ru, bonded to 5 C, and to 3 Si of the surface; its own record has a doubt; its sort is unchecked against measurements. Its energy was slow to settle, probably as electrons drifted into a level that the hole pulls down, so every functional's value may include some or all of that transfer.", "HSE06": 284.84, "PBEsol": 284.64}, {"member": "hydroxylated monoclinic HfO₂(-111), with 2.3 terminal OH and 2.3 bridging OH per nm²", "note": "3d5/2 of Ru in C5H5Ru, bonded to 5 C, and to 3 O and Hf of the surface; its sort is unchecked against measurements", "r²SCAN": 285.94, "HSE06": 286.04, "PBEsol": 285.78}, {"member": "hydroxylated α-Al₂O₃(0001), with 15.3 bridging OH per nm²", "note": "3d5/2 of Ru in C5H5Ru, bonded to 5 C, and to 3 O of the surface; its sort is unchecked against measurements", "r²SCAN": 284.85, "HSE06": 284.99, "PBEsol": 284.66}, {"member": "α-cristobalite SiO₂(101) with 4.9 single silanols per nm²", "note": "3d5/2 of Ru in C5H5Ru, bonded to 5 C, and to 2 O of the surface; its sort is unchecked against measurements", "r²SCAN": 286.44, "HSE06": 286.51, "PBEsol": 286.29}, {"member": "β-Si₃N₄(0001) with 6.0 NH₂ and 6.0 NH per nm²", "note": "3d5/2 of Ru in C5H5Ru, bonded to 5 C, and to 2 N of the surface; its sort is unchecked against measurements", "r²SCAN": 284.35, "HSE06": 284.46, "PBEsol": 284.18}]}, {"quantity": "C 1s binding energy from the clean face's vacuum level, in eV", "methods_and_checks": ["Plane-wave PAW DFT in VASP 6.6.1, as the difference of total energies with and without a core hole, corrected on a surface for the hole's periodic images. Each functional takes the same structure, which r²SCAN+rVV10 in our DFT code relaxed, mostly from a learned potential's proposal. Each element's binding energies are tied to one measured line, so the functionals' agreement on their size shows little, and it's their changes between members that test them. The runs have a frozen core, and on our test molecules r²SCAN's 2p shifts of Al, Si, P and S were on average 6 to 7% larger than all-electron PySCF's, by up to 0.6 eV, and some metals' were off by as large a share or more. A small shift whose initial- and final-state parts nearly cancel can be off by a larger one. A member with unlike atoms of an element gives the sort that its note names. Unless the quantity names an element, that atom can be of another element from one member to the next, as the one that binds comes first. Outside metals each face has its own zero, its vacuum level, so a change of binding energy between faces includes that of their potentials, and spectra wouldn't show it as it stands. Members can differ in their site and coverage, and their own records have the known errors."], "members": [{"member": "Si(100)-(2×1), with one H on each dimer atom", "note": "1s of C in C5H5Ru, bonded to H, 2 C and Ru; its own record has a doubt; its sort is unchecked against measurements. Its energy was slow to settle, probably as electrons drifted into a level that the hole pulls down, so every functional's value may include some or all of that transfer.", "HSE06": 289.86}, {"member": "hydroxylated monoclinic HfO₂(-111), with 2.3 terminal OH and 2.3 bridging OH per nm²", "note": "1s of C in C5H5Ru, bonded to H, 2 C and Ru; its sort is unchecked against measurements", "r²SCAN": 290.0, "HSE06": 290.11, "PBEsol": 290.06}, {"member": "hydroxylated α-Al₂O₃(0001), with 15.3 bridging OH per nm²", "note": "1s of C in C5H5Ru, bonded to H, 2 C and Ru; its sort is unchecked against measurements", "r²SCAN": 289.07, "HSE06": 289.23, "PBEsol": 289.11}, {"member": "α-cristobalite SiO₂(101) with 4.9 single silanols per nm²", "note": "1s of C in C5H5Ru, bonded to H, 2 C and Ru; its sort is unchecked against measurements", "r²SCAN": 290.62, "HSE06": 290.74, "PBEsol": 290.7}, {"member": "β-Si₃N₄(0001) with 6.0 NH₂ and 6.0 NH per nm²", "note": "1s of C in C5H5Ru, bonded to H, 2 C and Ru; its sort is unchecked against measurements", "r²SCAN": 288.94, "HSE06": 289.09, "PBEsol": 288.98}]}, {"quantity": "shift from the substrate's own line, of a surface atom that the species has changed, in eV", "methods_and_checks": ["Plane-wave PAW DFT in VASP 6.6.1, as the difference of total energies with and without a core hole, corrected on a surface for the hole's periodic images. Each functional takes the same structure, which r²SCAN+rVV10 in our DFT code relaxed, mostly from a learned potential's proposal. Each element's binding energies are tied to one measured line, so the functionals' agreement on their size shows little, and it's their changes between members that test them. The runs have a frozen core, and on our test molecules r²SCAN's 2p shifts of Al, Si, P and S were on average 6 to 7% larger than all-electron PySCF's, by up to 0.6 eV, and some metals' were off by as large a share or more. A small shift whose initial- and final-state parts nearly cancel can be off by a larger one. A member with unlike atoms of an element gives the sort that its note names. Unless the quantity names an element, that atom can be of another element from one member to the next, as the one that binds comes first. Outside metals each face has its own zero, its vacuum level, so a change of binding energy between faces includes that of their potentials, and spectra wouldn't show it as it stands. Members can differ in their site and coverage, and their own records have the known errors."], "members": [{"member": "Si(100)-(2×1), with one H on each dimer atom", "note": "2p3/2 of surface Si bonded to H and 2 Si, and to Ru of the species; its sort is unchecked against measurements", "r²SCAN": 0.15, "HSE06": 0.18, "PBEsol": 0.12}, {"member": "hydroxylated monoclinic HfO₂(-111), with 2.3 terminal OH and 2.3 bridging OH per nm²", "note": "4f7/2 of surface Hf bonded to 6 O, and to Ru of the species; its sort is unchecked against measurements", "r²SCAN": -0.33, "HSE06": -0.29, "PBEsol": -0.3}, {"member": "hydroxylated α-Al₂O₃(0001), with 15.3 bridging OH per nm²", "note": "1s of surface O bonded to 2 Al, and to Ru of the species; its sort is unchecked against measurements", "r²SCAN": -1.13, "HSE06": -1.14, "PBEsol": -0.98}, {"member": "α-cristobalite SiO₂(101) with 4.9 single silanols per nm²", "note": "1s of surface O bonded to Si, and to Ru of the species; its sort is unchecked against measurements", "r²SCAN": -2.16, "HSE06": -2.2, "PBEsol": -1.97}, {"member": "β-Si₃N₄(0001) with 6.0 NH₂ and 6.0 NH per nm²", "note": "1s of surface N bonded to H and Si, and to Ru of the species; its sort is unchecked against measurements", "r²SCAN": 0.22, "HSE06": 0.18, "PBEsol": 0.32}], "agreement": {"margin": 0.1, "all methods": {"on_each_member's_sign": {"agree": 5, "disagree": 0}, "on_each_pair's_order": {"agree": 9, "disagree": 0, "too_close_to_tell": 1}}, "HSE06 against r²SCAN": {"on_each_member's_sign": {"agree": 5, "disagree": 0}, "on_each_pair's_order": {"agree": 9, "disagree": 0, "too_close_to_tell": 1}, "mean_difference": -0.004, "mean_absolute_difference_as_percent_of_the_mean_size": 4.0, "mean_absolute_difference_in_changes_between_members_as_percent_of_their_mean_size": 3.8}, "PBEsol against r²SCAN": {"on_each_member's_sign": {"agree": 5, "disagree": 0}, "on_each_pair's_order": {"agree": 9, "disagree": 0, "too_close_to_tell": 1}, "mean_difference": 0.088, "mean_absolute_difference_as_percent_of_the_mean_size": 12.5, "mean_absolute_difference_in_changes_between_members_as_percent_of_their_mean_size": 9.3}}}]}